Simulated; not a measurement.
{"formula": "La3Mg2Pd2Si4", "space_group": "Immm", "property": "electric field gradients and quadrupole couplings", "method": {"name": "r²SCAN", "program": "our DFT code", "known_error": "In our tests on 74 crystals, 83 quadrupole couplings of various elements lay typically 10% from the measured ones, and within 25% four times in five, though small ones can be far off."}, "notes": ["The gradients are for atoms at rest. Vzz is the tensor's principal value of largest size. A coupling is the size of eQVzz/h, for the isotope's tabulated quadrupole moment Q (Stone, IAEA, INDC(NDS)-0833, 2021). A site's number counts its element's sites in the structure's order.", "The gradient at Pd is what is left of large parts that cancel. In our repeats of gradients over 0.3 × 10²¹ V/m² that passed our other checks, our DFT code's and VASP's sizes differed by over a quarter at 3 of 36 sites of Pd and 12 of 55 of Pt."], "caution": "Some of these results are doubtful; see the notes after them.", "structure": {"cell": {"a": 4.304, "b": 4.309, "c": 26.188}, "sites": [["La", "2a", 0, 0, 0], ["La", "4j", 0.5, 0, 0.3611], ["Mg", "4i", 0, 0, 0.2497], ["Pd", "4j", 0.5, 0, 0.0909], ["Si", "4i", 0, 0, 0.4541], ["Si", "4j", 0.5, 0, 0.1848]], "relaxed_in": "r²SCAN", "starting_structure": "a calculated one from the Open Quantum Materials Database"}, "values": {"sites": {"La1": {"Vzz_1e21_V_per_m2": -3.93, "asymmetry": 0.06, "Vzz_axis": "along a", "isotope": "139La", "quadrupole_coupling_size_MHz": 19.6, "highest_NQR_line_MHz": 4.19}, "La2": {"Vzz_1e21_V_per_m2": -7.01, "asymmetry": 0.74, "Vzz_axis": "along a", "isotope": "139La", "quadrupole_coupling_size_MHz": 34.9, "highest_NQR_line_MHz": 7.04}, "Mg": {"Vzz_1e21_V_per_m2": -0.6, "asymmetry": 0.13, "isotope": "25Mg", "quadrupole_coupling_size_MHz": 2.9, "highest_NQR_line_MHz": 0.868}, "Pd": {"Vzz_1e21_V_per_m2": 15.3, "asymmetry": 0.02, "isotope": "105Pd", "quadrupole_coupling_size_MHz": 243, "highest_NQR_line_MHz": 73.0}, "Si1": {"Vzz_1e21_V_per_m2": 1.11, "asymmetry": 0.58}, "Si2": {"Vzz_1e21_V_per_m2": -0.8, "asymmetry": 0.73}}}, "ground_state": {"method": "r²SCAN", "program": "our DFT code", "energy_above_hull_meV_per_atom": 18, "magnetic_order": "none"}, "notes_on_the_results": {"notes": ["At Mg, Pd, Si1 and Si2, a coarser mesh of k-points may change the gradient by up to a quarter, or by 0.04 × 10²¹ V/m² where it is small."]}, "run_times": {"this_property": ["Our DFT code, r²SCAN single point with electric field gradients, 2 runs (11 atoms): 10 s (400 k-points) and 16 s (768 k-points) on 16 vCPUs (AMD EPYC)."]}}